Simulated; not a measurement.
{"film": "amorphous Ga–Zn oxide (Ga:Zn = 1:1)", "defect": "an oxygen vacancy", "method": "Plane-wave PAW DFT in VASP 6.6.1, with the potentials In_d, Ga_d_GW, Zn, O and H, at 450 eV, in a periodic amorphous cell of about 72 metal atoms, made self-consistent at the one k-point (¼, ¼, ¼). Each run begins with a rough one in PBEsol, which in a charged cell gives a BRMIX warning, as it starts from neutral atoms. Every run is a single point at a structure that r²SCAN relaxed in our DFT code, in a cell that a learned potential had quenched. A defect's structure is a minimum from a search about one site. It needn't be the lowest there, nor its charge the stable one. The cell has one defect for about 100 O, and a uniform background cancels any charge. Its O are matched to the perfect film's by the least movement, which also names any vacant site, and a distance from the defect is from the nearest of that site and its H. r²SCAN and LAK are meta-GGAs, and HSE06 is a screened hybrid. A shift is a core electron's binding energy, as XPS sees it, less its element's mean in the perfect cell. An initial-state shift has no hole, and is that of the depth of r²SCAN's 1s level, for the metals too. A shift with the hole comes from the cost in total energy of taking an electron from one atom's O 1s, In 3d, Ga 2p or Zn 2p shell and out of the cell, while the valence electrons relax, without spin, and the atoms and the other core electrons are held. That cost less the 1s level's depth is set against its mean over eight O, or two atoms of that metal, drawn at random from the perfect cell, and the difference is added to the initial-state shift. A defect's cell is aligned with the perfect one on the levels of the half of the atoms that lie furthest from the defect. The atoms described are any hydroxyl's O, the nearest metal to any H on metal and, where electrons are trapped, the nearby metal or pair of metals whose spheres gain most s electrons in r²SCAN. Beside an H, those must also match the metals that hold the electrons in our DFT code. If that leaves no O or no metal, the most changed one is added, which is that within 4 Å whose 1s level the defect moves most, up or down. In, Ga and Zn count as bonded to O within 2.65, 2.35 and 2.5 Å, and to H within 2.45, 2.2 and 2.25, and H to O within 1.3.", "film's_making": "The film is modelled by 8 cubic, periodic and stoichiometric cells of 162 atoms, with no surface and no hydrogen of their own. A learned potential cooled each from a melt, at 10 K/ps from 1,900 to 700 K, at no pressure. r²SCAN relaxed the cells to zero pressure, though a cube keeps a shear stress of about 1 GPa, and aged them: it put a vacancy (neutral, and +2) or a proton at each O, or a hydride beside each metal atom, relaxed, undid that and relaxed again, and kept any form that was over 0.04 eV lower with no O–O or metal–metal bond. A wider search can still find lower ones. A sputtered or ALD film isn't made so, and its structure may differ.", "known_errors": "An initial-state shift can have the wrong sign beside a defect: in our first 450 or so defects, r²SCAN's hole added 0.4 to 1.0 eV at a hydroxyl, and took 0.3 to 1.0 eV from a metal with trapped electrons, 0.2 ± 0.1 from a hydride's metal and 0.1 ± 0.2 from an O beside a vacancy. Beside a charged defect that was alone, with no free carriers, the shifts would be roughly 0.2 eV higher for each positive charge and lower for each negative one, which can be 100% of them, and that isn't added. The few drawn atoms leave the zero of the shifts with a hole unsure by about 0.04 eV, or 8% of a shift of 0.5 eV. In five defects' cells, a cutoff of 600 eV or four k-points moved r²SCAN's shifts by at most 0.01 eV, or 2% of their mean size. Between gases, such shifts were within about 5% of those of PySCF with all electrons, though each metal had only two or three gases. No larger cell was tried, and no second code has repeated a film.", "lab_check": "Against hydroxyls' measured O 1s shifts in eight crystalline hydroxides and oxyhydroxides, r²SCAN's were 14% (0.16 eV) off on average, mostly too small, which passes our bar of 25%. LAK's and HSE06's were 12% off. In amorphous InGaZnO₄, ZnGa₂O₄ and ZnAl₂O₄, seven separations of O 1s from a metal's line, less the same in that metal's own oxide, were 92% (0.23 eV) off in r²SCAN, which misses that bar, though the sources themselves scatter by 0.1 to 0.3 eV. The shifts of metal–metal bonds in GaSe and InSe had the right sign and were 33% too small, but are too few for a test. No shift at a vacancy or a hydride was checked.", "series": "XPS shifts: oxygen vacancies in amorphous Ga–Zn oxide (Ga:Zn = 1:1)", "cell": {"name": "cell 8, site 138", "atoms_with_no_defect": "Ga36 Zn36 O90", "side_Å": 12.65, "film's_density_g/cm³": 5.17}, "charge": "+2", "metals_about_the_vacant_site_in_the_perfect_film": "Zn4", "atoms_within_4_Å_of_the_defect_or_described_below,_by_their_numbers_in_this_cell,_xyz_in_Å": "the vacant site: 0.00 0.00 0.00; O 120: -1.19 -0.64 -0.66; Zn 68: -0.95 -0.97 1.24; O 157: 0.65 1.70 -0.73; Zn 54: -0.45 1.93 0.79; Zn 69: 2.22 0.65 -0.78; Zn 45: -0.07 -1.33 -2.17; O 82: 0.71 -2.33 1.24; O 118: 2.07 -1.23 -1.44; Ga 24: -0.21 1.81 -2.34; Ga 0: -2.69 0.06 -1.44; O 126: -0.18 -0.21 3.04; O 105: 0.99 2.30 1.94; Ga 13: 1.82 -2.73 -0.27; O 130: 0.47 0.43 -3.31; O 133: -2.21 2.19 1.31; O 81: -2.05 1.69 -2.15; O 121: 0.35 -3.12 -1.54; Zn 52: 1.42 -1.42 2.93; O 103: -2.52 -1.83 1.94; O 139: 3.86 0.88 0.15; Zn 58: 1.14 1.34 3.57", "about_this_form": ["The perfect film here is a lower form of the cell, to which the search for this defect led, though the drawn atoms are the first form's."], "atoms": [{"line": "O 1s of atom 120", "is": "the most changed O within 4 Å", "neighbours_(and_how_many_O_each_metal_has)": "Ga at 1.83 Å (4 O), Zn at 1.94 Å (4 O), Zn at 2.01 Å (5 O)", "from_the_defect_Å": 1.5, "in_the_perfect_film": "Ga at 1.83 Å (4 O), Zn at 1.97 Å (4 O), Zn at 2.03 Å (5 O)", "moved_from_there_Å": 1.47, "initial-state_shift_in_r²SCAN_eV": -0.09, "of_which_the_change_from_the_perfect_film_eV": 0.47, "shift_with_the_hole_eV": {"r²SCAN": -0.15, "LAK": -0.13, "HSE06": -0.15}}, {"line": "Zn 2p of atom 54", "is": "the most changed metal within 4 Å", "neighbours": "O at 1.86, 1.88 and 1.89 Å; nearest metal Zn at 2.98 Å", "from_the_defect_Å": 2.13, "in_the_perfect_film": "O at 1.90, 1.92, 2.01 and 2.06 Å; nearest metal Zn at 2.84 Å", "moved_from_there_Å": 0.17, "initial-state_shift_in_r²SCAN_eV": 0.59, "of_which_the_change_from_the_perfect_film_eV": 0.6, "shift_with_the_hole_eV": {"r²SCAN": 0.38, "LAK": 0.38, "HSE06": 0.41}}], "other_atoms_within_4_Å": {"columns": "the atom (and its neighbours), its distance from the defect in Å, its initial-state shift in r²SCAN, and the change in that from the perfect film, in eV", "rows": ["Zn 68 (4 O) 1.84 0.45 0.20", "O 157 (GaZn2, was Ga2Zn2) 1.96 -0.01 0.02", "Zn 69 (3 O, was 4 O) 2.44 0.43 0.26", "Zn 45 (5 O, was 4 O) 2.55 0.00 0.30", "O 82 (Ga2Zn2) 2.73 0.69 0.22", "O 118 (Ga2Zn2, was Ga2Zn) 2.81 0.35 0.45", "Ga 24 (4 O) 2.96 0.28 -0.33", "Ga 0 (4 O) 3.05 0.12 -0.05", "O 126 (GaZn3) 3.06 0.15 0.17", "O 105 (GaZn2) 3.17 -0.41 0.00", "Ga 13 (5 O) 3.29 0.24 0.14", "O 130 (Ga2Zn) 3.37 -0.04 -0.25", "O 133 (GaZn2) 3.38 0.27 0.20", "O 81 (Ga2Zn) 3.41 0.48 -0.21", "O 121 (Ga2Zn) 3.50 -0.49 0.04", "Zn 52 (4 O) 3.55 -0.06 -0.05", "O 103 (GaZn2) 3.67 -0.28 -0.14", "O 139 (Zn4) 3.96 -0.16 -0.01", "Zn 58 (4 O) 3.98 -0.03 0.05"]}, "initial-state_shifts_in_r²SCAN_of_the_cell's_89_O": {"mean_change_from_the_perfect_film_of_the_12_within_4_Å_eV": 0.08, "greatest_eV": {"here": 1.17, "at_the_same_sites_in_the_perfect_film": 1.12}, "number_over_+0.8_eV": {"here": 3, "at_the_same_sites_in_the_perfect_film": 2}}, "rough_addition_to_the_shifts_beside_the_defect_if_it_were_alone,_with_no_background_or_free_carriers,_as_a_point_charge_in_the_film's_calculated_static_permittivity_eV": 0.49, "mean_seconds_for_one_hole_on_16_vCPUs,_with_the_last_two_starting_from_r²SCAN's_orbitals": {"the start in PBEsol": 260, "r²SCAN": 344, "LAK": 368, "HSE06": 2606}, "run_times": ["r²SCAN ground state, with core levels and field gradients, in VASP, 2 runs (161 to 162 atoms): 584 to 627 s each on 16 vCPUs (AMD EPYC, Intel Xeon).", "single points with a core hole in r²SCAN, then LAK, then HSE06, in VASP, 2 runs (161 atoms): 3,481 to 3,679 s each on 16 vCPUs (AMD EPYC).", "LAK ground state, with core levels and field gradients, in VASP (161 atoms): 548 s on 16 vCPUs (Intel Xeon).", "HSE06 ground state, with core levels and field gradients, in VASP (161 atoms): 3,982 s on 16 vCPUs (Intel Xeon)."]}